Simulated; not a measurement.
{"formula": "PdIrTeO6", "space_group": "P-31c", "property": "pair of antisites", "of": {"defect": "Ir and Te on each other's sites", "charge": 0}, "method": {"name": "r²SCAN supercell, relaxed in a fixed cell", "program": "dft", "known_error": "It wasn't checked against measurement; in our tests larger cells changed it by up to 0.52 eV, and may change it by more where the two atoms aren't neighbours or leave their sites."}, "notes": ["Two nearby atoms of unlike elements, from among Ir, Pd and Te, were exchanged in a ferrimagnetic supercell of 72 atoms that repeats every 10.4 Å, and all atoms were relaxed in the fixed cell.", "The values leave out spin–orbit coupling.", "The remaining notes are on the crystal's structure and ground state.", "Without a U, r²SCAN can turn an insulating oxide or halide with moments into a metal.", "r²SCAN can give a metal moments that are too large, or that the real one lacks, and can choose the wrong order."], "values": {"energy_to_exchange_two_nearby_atoms_eV": 0.75}, "structure": {"cell": {"a": 5.199, "c": 9.028}, "sites": [["Pd", "2b", 0, 0, 0], ["Ir", "2c", "1/3", "2/3", 0.25], ["Te", "2d", "2/3", "1/3", 0.25], ["O", "12i", -0.0039, 0.3583, 0.1322]], "relaxed_in": "r²SCAN", "starting_structure": "a calculated one from the Alexandria database"}, "ground_state": {"method": "r²SCAN", "program": "dft", "energy_above_hull_meV_per_atom": 86, "magnetic_order": "ferrimagnetic"}, "notes_on_the_results": {"notes": ["The cheapest pair is Ir–Te (3.00 Å), whose exchange takes 0.75 eV.", "The mean distance to the atoms that were nearest to each site goes from 1.99 to 1.95 Å with Te on Ir's site (6 O) and from 1.96 to 1.97 Å with Ir on Te's site (6 O).", "The exchanged atoms' moments: Ir −0.5 μB, against −0.3 on its own site. Each is counted in a sphere whose size follows the atom's shortest bond, so part of a change can come from that.", "A learned potential (PET-OMat) gave DFT its first guesses, and found no other low minimum by pushing the atoms around this pair, leaving aside any in which it goes back. Also relaxed: Ir–Pd (3.76 Å), 0.09 eV higher; Pd–Te (3.76 Å), 0.73 eV higher. Part of that comparison is only on the relaxation's coarser k-points.", "The remaining notes are on the crystal's structure and ground state.", "Spin–orbit coupling takes the ground state's density of states at the Fermi level from 0.34 to 0.26 per eV per atom."]}, "run_times": {"this_property": ["The learned potential PET-OMat, relaxations of a supercell with an antisite pair (72 atoms, 3 defect positions): 75 s on 16 vCPUs (AMD EPYC).", "r²SCAN relaxation in a fixed cell, 4 runs (72 atoms, 3×3×3 k-mesh, spin-polarised): from 1.9 min (5 steps) to 3.0 min (6 steps) on 16 vCPUs (AMD EPYC), summing to 10 min.", "r²SCAN single point, 12 runs (spin-polarised): from 10 s (18 atoms, 108 k-points) to 12 min (72 atoms, 6×6×6 k-mesh) on 16 vCPUs (AMD EPYC), summing to 35 min.", "Together these used 12 vCPU-hours.", "Its runs, timed or not, include those on the perfect crystal."]}}